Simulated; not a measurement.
{"film": "amorphous In–Ga–Zn oxide (In:Ga:Zn = 1:3:2)", "defect": "an oxygen vacancy", "method": "Plane-wave PAW DFT in VASP 6.6.1, with the potentials In_d, Ga_d_GW, Zn, O and H, at 450 eV, in a periodic amorphous cell of about 72 metal atoms, made self-consistent at the one k-point (¼, ¼, ¼). Each run begins with a rough one in PBEsol, which in a charged cell gives a BRMIX warning, as it starts from neutral atoms. Every run is a single point at a structure that r²SCAN relaxed in our DFT code, in a cell that a learned potential had quenched. A defect's structure is a minimum from a search about one site. It needn't be the lowest there, nor its charge the stable one. The cell has one defect for about 100 O, and a uniform background cancels any charge. Its O are matched to the perfect film's by the least movement, which also names any vacant site, and a distance from the defect is from the nearest of that site and its H. The O K edge is the absorption of X-rays by one O's 1s electron, in the dipole approximation, as the mean of three polarisations. The cell is made self-consistent, without spin, with a whole 1s electron or half of one taken from that O and from the cell, in the meta-GGA r²SCAN or LAK. With that density held, the empty levels are found at four special k-points. A line's energy is its level, plus the cost in total energy of the whole hole in the same functional, plus one constant for each method, which puts crystalline ZnO's highest peak at 537.6 eV, the median of seven published spectra, which span 1.1 eV. Lines are Gaussians, 1 eV wide at half height, and there are no vibrations or excitations of a second electron. Everything is for 528 to 548 eV. The edge is where the cross-section first reaches 0.25 Mb, the mean energy is weighted by it, and a peak is a maximum that stands out by 3% of the highest. An initial-state shift is the depth of r²SCAN's 1s level with no hole, less the mean in the perfect cell. For that, the levels of the half of the atoms that lie furthest from the defect are aligned with the perfect cell's. The O is the hydroxyl's, or at a vacancy the one within 4 Å whose level the vacancy changes most, up or down. It's compared with the O at the same site of the perfect film. A film's spectrum would be the mean over all its O. In, Ga and Zn count as bonded to O within 2.65, 2.35 and 2.5 Å, and to H within 2.45, 2.2 and 2.25, and H to O within 1.3.", "film's_making": "The film is modelled by 8 cubic, periodic and stoichiometric cells of 168 atoms, with no surface and no hydrogen of their own. A learned potential cooled each from a melt, at 10 K/ps from 1,900 to 700 K, at no pressure. r²SCAN relaxed the cells to zero pressure, though a cube keeps a shear stress of about 1 GPa, and aged them: it put a vacancy (neutral, and +2) or a proton at each O, or a hydride beside each metal atom, relaxed, undid that and relaxed again, and kept any form that was over 0.04 eV lower with no O–O or metal–metal bond. A wider search can still find lower ones. A sputtered or ALD film isn't made so, and its structure may differ.", "known_errors": "At three sites in r²SCAN with a whole hole, a 3×3×3 mesh in place of the four k-points changed the cross-section by 1% on average, and moved the edge and peaks by at most 0.1 eV, though a faint peak can come or go. No larger cell was tried, and no second code has repeated a spectrum.", "lab_check": "Six measured peaks of crystalline β-Ga₂O₃, In₂O₃ and Mg(OH)₂ were compared with our nearest ones. On the scale that we had fixed beforehand, from the highest peaks of ZnO and MgO, r²SCAN's with a whole hole were 1.0 eV off on average, or 30% of the peaks' spacing, which misses our bar of 15%. That matched different peaks of MgO, so after seeing the spectra we set the scale here on ZnO alone. On it the miss is 0.5 eV (15%) with a whole hole in either functional, which is no fresh test. Half a hole does as well on the oxides, but gives no separate first peak in the hydroxide. The heights weren't checked, and we found no measured spectrum of a film like these or of a defect.", "series": "O K edges: oxygen vacancies in amorphous In–Ga–Zn oxide (In:Ga:Zn = 1:3:2)", "cell": {"name": "cell 4, site 130", "atoms_with_no_defect": "In12 Ga36 Zn24 O96", "side_Å": 12.92, "film's_density_g/cm³": 5.48}, "charge": "0", "metals_about_the_vacant_site_in_the_perfect_film": "InGaZn", "atoms_within_4_Å_of_the_defect_or_described_below,_by_their_numbers_in_this_cell,_xyz_in_Å": "the vacant site: 0.00 0.00 0.00; Ga 40: 0.67 -0.76 -1.02; Zn 70: 0.25 1.60 -0.26; O 110: -0.71 -2.07 -0.73; In 9: -1.30 -1.62 1.23; O 74: 2.20 -1.82 -0.33; O 140: 0.78 -2.20 1.78; O 100: -1.48 2.56 0.40; Ga 22: 2.44 -1.07 1.56; O 85: 0.90 -0.48 -2.93; O 105: -2.20 -0.08 2.25; O 135: 1.12 2.73 1.13; O 130: 0.25 2.45 -2.25; In 3: -0.78 0.93 -3.20; O 145: 3.28 0.47 0.96; O 147: 1.81 -0.01 3.04; Zn 68: -2.75 1.59 1.57; O 157: -2.09 -0.66 -2.94; O 131: 2.87 2.48 -1.09; In 7: 2.41 1.93 2.54", "O": "atom 110", "is": "the most changed O within 4 Å", "neighbours_(and_how_many_O_each_metal_has)": "Ga at 1.87 Å (4 O), Ga at 1.92 Å (3 O), In at 2.09 Å (5 O)", "from_the_defect_Å": 2.3, "in_the_perfect_film": "Ga at 1.84 Å (4 O), Ga at 1.86 Å (4 O), In at 2.16 Å (6 O)", "moved_from_there_Å": 0.31, "initial-state_shift_in_r²SCAN_eV": 0.12, "of_which_the_change_from_the_perfect_film_eV": 0.41, "absorption_in_the_perfect_film": {"cross-section_in_Mb_at_every_0.5_eV_from_528_eV": {"r²SCAN, whole hole": "0.00 0.00 0.00 0.00 0.00 0.00 0.01 0.06 0.18 0.36 0.61 0.96 1.09 0.87 0.71 0.61 0.56 0.60 0.65 0.70 0.83 1.04 1.10 0.83 0.57 0.50 0.47 0.48 0.54 0.52 0.45 0.41 0.39 0.39 0.39 0.39 0.39 0.43 0.46 0.43 0.37", "r²SCAN, half a hole": "0.00 0.00 0.00 0.00 0.00 0.01 0.04 0.10 0.18 0.27 0.43 0.77 1.06 1.06 0.84 0.63 0.60 0.64 0.65 0.66 0.80 1.08 1.27 1.13 0.89 0.73 0.67 0.69 0.70 0.64 0.56 0.49 0.47 0.49 0.48 0.46 0.47 0.52 0.53 0.49 0.43", "LAK, whole hole": "0.00 0.00 0.00 0.00 0.00 0.00 0.02 0.07 0.20 0.39 0.65 0.97 1.03 0.82 0.68 0.58 0.53 0.56 0.61 0.66 0.78 0.98 1.03 0.80 0.58 0.51 0.47 0.49 0.54 0.53 0.47 0.42 0.38 0.37 0.37 0.36 0.37 0.41 0.44 0.41 0.35"}, "peaks_in_eV_(and_Mb)": {"r²SCAN, whole hole": "533.9 (1.10), 538.8 (1.12), 542.1 (0.55), 547.0 (0.46)", "r²SCAN, half a hole": "534.2 (1.10), 539.0 (1.27), 546.8 (0.54)", "LAK, whole hole": "533.8 (1.06), 538.8 (1.05), 542.2 (0.55), 547.0 (0.44)"}, "edge_eV": {"r²SCAN, whole hole": 532.21, "r²SCAN, half a hole": 532.42, "LAK, whole hole": 532.14}, "mean_energy_eV": {"r²SCAN, whole hole": 539.04, "r²SCAN, half a hole": 539.43, "LAK, whole hole": 539.0}}, "absorption_with_the_defect": {"cross-section_in_Mb_at_every_0.5_eV_from_528_eV": {"r²SCAN, whole hole": "0.00 0.00 0.00 0.00 0.00 0.01 0.07 0.25 0.38 0.39 0.45 0.66 0.94 1.07 0.99 0.86 0.76 0.75 0.71 0.70 0.71 0.70 0.73 0.70 0.56 0.49 0.48 0.48 0.50 0.49 0.43 0.36 0.31 0.31 0.37 0.38 0.40 0.42 0.39 0.35 0.32", "r²SCAN, half a hole": "0.00 0.00 0.00 0.00 0.00 0.03 0.13 0.29 0.42 0.42 0.43 0.55 0.77 0.98 1.02 0.91 0.88 0.89 0.87 0.90 0.88 0.91 0.95 0.84 0.72 0.68 0.65 0.64 0.64 0.58 0.49 0.40 0.38 0.43 0.45 0.48 0.50 0.46 0.43 0.39 0.37", "LAK, whole hole": "0.00 0.00 0.00 0.00 0.00 0.02 0.11 0.28 0.36 0.38 0.47 0.68 0.93 1.03 0.97 0.85 0.73 0.70 0.68 0.67 0.65 0.64 0.69 0.67 0.55 0.49 0.48 0.49 0.51 0.49 0.43 0.35 0.29 0.30 0.35 0.36 0.40 0.40 0.36 0.33 0.31"}, "peaks_in_eV_(and_Mb)": {"r²SCAN, whole hole": "534.5 (1.07), 539.1 (0.74), 546.4 (0.43)", "r²SCAN, half a hole": "534.8 (1.03), 538.9 (0.95), 545.9 (0.50)", "LAK, whole hole": "534.5 (1.03), 539.2 (0.70), 546.3 (0.41)"}, "edge_eV": {"r²SCAN, whole hole": 531.5, "r²SCAN, half a hole": 531.37, "LAK, whole hole": 531.41}, "mean_energy_eV": {"r²SCAN, whole hole": 538.66, "r²SCAN, half a hole": 538.93, "LAK, whole hole": 538.61}}, "change_from_the_perfect_film_eV": {"edge": {"r²SCAN, whole hole": -0.71, "r²SCAN, half a hole": -1.05, "LAK, whole hole": -0.72}, "mean energy": {"r²SCAN, whole hole": -0.38, "r²SCAN, half a hole": -0.5, "LAK, whole hole": -0.39}}, "run_times": ["r²SCAN ground state, with core levels and field gradients, in VASP, 2 runs (167 to 168 atoms): 546 to 820 s each on 16 vCPUs (AMD EPYC, Intel Xeon).", "r²SCAN single point with a core hole, and its absorption at that density, in VASP, 2 runs (167 to 168 atoms): 1,749 to 1,979 s each on 16 vCPUs (Intel Xeon).", "r²SCAN single point with half a core hole, and its absorption at that density, in VASP, 2 runs (167 to 168 atoms): 2,126 to 2,868 s each on 16 vCPUs (AMD EPYC).", "LAK single point with a core hole, and its absorption at that density, in VASP, 2 runs (167 to 168 atoms): 1,891 to 1,992 s each on 16 vCPUs (AMD EPYC, Intel Xeon).", "LAK ground state, with core levels and field gradients, in VASP, 2 runs (167 to 168 atoms): 602 to 1,024 s each on 16 vCPUs (AMD EPYC, Intel Xeon)."]}